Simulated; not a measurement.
{"material": "amorphous Al₇₂Si₂₈ oxynitride with 40% N", "family": "silicate glasses and oxynitrides", "design": {"base": "Al", "second": "Si", "second_percent": 28, "third": null, "third_percent": 0, "fourth": null, "fourth_percent": 0, "nitrogen": 40}, "nominal_atomic_percent": {"Al": 30.42, "N": 23.1, "O": 34.65, "Si": 11.83}, "method": "One cell of this glass, which learned potentials quenched from the melt and DFT then relaxed. One cell's values scatter about the glass's. Springs kept the hot anions from pairing. So fast a quench leaves more disorder than a real glass has, and the composition may really crystallise or unmix. VASP then calculated the cells in r²SCAN+rVV10 at one k-point, without spin. A learned potential proposes how the ions follow a strain or a field, and directions in which it slides are pinned. That can leave one cell's modulus a fifth too high. The moduli are Voigt's averages, an upper bound. Neighbours are counted within 1.32 times the cation's usual distance to its three nearest anions, and their means are over the cations. The mean bond length averages each kind of bond's median. The formation energy is from the elements' crystals and molecules, with no correction. The electrons' responses are plain r²SCAN's. The spectrum is of independent electrons on a finer mesh, with the empty bands raised by HSE06's shift. Tauc's line is fitted where α is 30,000 to 200,000 per cm, and no gap is given where it ends well below the cells' lowest transitions. The index is at 633 nm, from ε∞ in a finite field, with that spectrum's dispersion.", "check_against_measurements": {"summary": "Against measurements on dense films and bulk glasses of oxides and oxynitrides, this method's mean error, and its root-mean-square error in a change, were: density 1% low and 5% (45 cases); Young's modulus 18% low and 21% (29 cases); index 1% high and 3% (34 cases); dielectric constant κ 3% low and 37% (76 cases); Tauc gap 13% low and 23% (31 cases, and 1 with no value). Over amorphous materials of all sorts, they were 1% high and 2% for 50 bond lengths, and 1% high and 13% for 53 coordination numbers. No formation energy or thermal conductivity was compared.", "properties": {"density": {"bar": "met", "least_change_taken_as_resolved": "12%"}, "Young's modulus": {"bar": "missed, with an error in a change of 21% (23% among films), against a bar of 11% and 64% for predicting no change", "least_change_taken_as_resolved": "26%"}, "refractive index": {"bar": "missed, with an error in a change of 4.1% among films, against a bar of 3.5% and 19% for predicting no change", "least_change_taken_as_resolved": "7%"}, "dielectric constant κ": {"bar": "missed, with an error in a change of 37% (45% among films), against a bar of 15% and 90% for predicting no change", "least_change_taken_as_resolved": "45%"}, "Tauc gap": {"bar": "missed, with an error in a change of 23%, against a bar of 9% and 39% for predicting no change", "least_change_taken_as_resolved": "26%"}, "mean bond length": {"bar": "missed, with an error in a change of 2.7% among films, against a bar of 2% and 22% for predicting no change", "least_change_taken_as_resolved": "4%"}, "mean coordination number": {"bar": "missed, with an error in a change of 13% (15% among films), against a bar of 10% and 69% for predicting no change", "least_change_taken_as_resolved": "17%"}}}, "atoms_in_the_cell": {"Al": 31, "N": 23, "O": 36, "Si": 12}, "density_g_per_cm3": 3.077, "youngs_modulus_gpa": 193.628, "mean_coordination": 4.256, "mean_bond_length_angstrom": 1.813, "formation_energy_ev_per_atom": -2.347, "static_dielectric_constant": 8.624, "refractive_index": 1.821, "tauc_gap_ev": 4.943, "bulk_modulus_gpa": 139.37, "shear_modulus_gpa": 76.325, "electronic_dielectric_constant": 3.245, "hse06_gap_between_levels_at_gamma_ev": 4.429, "failures": [], "structure_from_the_learned_potential": {"cubic_cell_side_angstrom": 10.397, "positions_angstrom": {"Al": [[0.426, 6.102, 9.476], [2.217, 7.046, 7.123], [7.62, 3.662, 3.388], [2.246, 0.615, 8.796], [4.159, 1.753, 10.08], [0.16, 0.499, 7.172], [7.506, 0.95, 4.006], [2.913, 1.261, 4.311], [10.106, 6.079, 3.064], [10.315, 1.191, 10.381], [4.774, 3.525, 4.892], [9.443, 6.856, 7.496], [6.617, 3.312, 0.131], [9.058, 3.573, 8.076], [8.914, 8.659, 2.644], [3.632, 4.401, 7.656], [0.69, 8.75, 9.65], [8.002, 6.776, 4.704], [1.558, 2.565, 6.217], [10.161, 1.333, 3.408], [8.168, 7.805, 10.284], [2.155, 2.187, 1.642], [6.037, 9.129, 3.834], [9.688, 3.496, 1.088], [2.314, 4.694, 4.857], [8.425, 9.335, 6.255], [1.587, 8.168, 2.103], [5.209, 9.186, 9.202], [7.158, 0.117, 1.056], [5.663, 6.415, 9.258], [9.416, 3.369, 5.499]], "N": [[0.248, 1.944, 1.712], [10.161, 9.628, 5.95], [5.476, 2.157, 0.862], [6.944, 10.028, 5.255], [2.474, 6.673, 1.213], [9.656, 7.595, 9.264], [7.848, 3.851, 1.49], [5.98, 2.695, 3.732], [1.831, 7.314, 8.93], [3.499, 1.376, 2.569], [8.166, 4.207, 6.515], [2.288, 2.065, 10.115], [8.751, 2.375, 4.101], [6.28, 0.252, 2.653], [4.667, 7.889, 3.993], [0.46, 0.051, 8.985], [5.33, 4.015, 6.674], [7.866, 0.083, 7.63], [1.784, 8.503, 3.998], [10.109, 2.999, 9.635], [6.434, 5.929, 5.113], [3.099, 2.924, 5.226], [7.194, 2.641, 8.788]], "O": [[3.855, 0.113, 9.356], [8.135, 6.511, 1.052], [10.261, 7.6, 2.063], [7.46, 8.031, 3.502], [5.974, 5.784, 2.549], [3.863, 10.249, 4.807], [6.618, 7.913, 9.539], [6.353, 0.081, 9.835], [2.587, 3.861, 1.899], [6.648, 5.893, 7.94], [9.052, 10.324, 3.27], [4.342, 7.792, 9.936], [6.144, 5.089, 0.049], [0.124, 5.009, 1.586], [0.682, 3.987, 5.393], [1.363, 9.305, 0.793], [0.572, 7.168, 6.442], [8.259, 7.555, 6.399], [3.952, 5.638, 9.011], [8.472, 1.012, 0.036], [1.585, 4.847, 9.991], [9.723, 7.439, 4.332], [4.513, 2.93, 8.752], [1.911, 1.002, 7.099], [2.01, 3.502, 7.854], [5.401, 9.23, 7.469], [3.029, 8.304, 6.325], [8.199, 9.109, 1.071], [8.645, 5.264, 3.733], [5.569, 1.411, 6.869], [4.073, 5.105, 4.193], [2.802, 5.511, 6.484], [9.999, 2.26, 6.915], [1.456, 5.621, 3.476], [9.859, 5.257, 8.232], [1.129, 1.355, 4.513]], "Si": [[6.709, 5.09, 6.55], [5.216, 6.268, 3.978], [1.832, 5.237, 1.85], [6.27, 10.359, 6.778], [5.778, 2.751, 7.717], [3.34, 8.706, 4.784], [5.173, 1.683, 2.48], [1.402, 3.354, 9.373], [7.571, 0.924, 9.028], [0.497, 8.324, 5.16], [3.064, 6.781, 9.983], [7.049, 5.438, 1.401]]}}, "structure_relaxed_by_dft": {"cubic_cell_side_angstrom": 10.379, "positions_angstrom": {"Al": [[0.412, 6.096, 9.466], [2.198, 7.021, 7.108], [7.606, 3.659, 3.385], [2.242, 0.608, 8.786], [4.147, 1.755, 10.065], [0.159, 0.499, 7.158], [7.484, 0.96, 3.995], [2.915, 1.259, 4.315], [10.088, 6.07, 3.057], [10.304, 1.18, 10.373], [4.771, 3.524, 4.879], [9.415, 6.828, 7.476], [6.591, 3.315, 0.12], [9.049, 3.561, 8.065], [8.915, 8.633, 2.653], [3.626, 4.388, 7.647], [0.683, 8.737, 9.637], [7.981, 6.772, 4.687], [1.557, 2.557, 6.208], [10.148, 1.318, 3.41], [8.162, 7.794, 10.27], [2.148, 2.18, 1.649], [6.02, 9.113, 3.816], [9.67, 3.479, 1.091], [2.314, 4.688, 4.851], [8.404, 9.316, 6.248], [1.6, 8.158, 2.096], [5.198, 9.174, 9.194], [7.17, 0.102, 1.06], [5.647, 6.418, 9.245], [9.408, 3.373, 5.484]], "N": [[0.252, 1.935, 1.713], [10.141, 9.611, 5.946], [5.453, 2.172, 0.862], [6.93, 10.008, 5.24], [2.483, 6.659, 1.219], [9.633, 7.588, 9.23], [7.828, 3.841, 1.484], [5.979, 2.683, 3.729], [1.817, 7.302, 8.918], [3.488, 1.358, 2.57], [8.159, 4.209, 6.506], [2.282, 2.062, 10.101], [8.74, 2.37, 4.092], [6.265, 0.249, 2.64], [4.648, 7.877, 3.976], [0.453, 0.056, 8.969], [5.32, 4.013, 6.658], [7.843, 0.085, 7.618], [1.78, 8.497, 3.987], [10.09, 2.988, 9.624], [6.417, 5.916, 5.098], [3.1, 2.92, 5.218], [7.182, 2.642, 8.769]], "O": [[3.852, 0.115, 9.339], [8.137, 6.496, 1.052], [10.264, 7.581, 2.046], [7.437, 8.019, 3.484], [5.96, 5.786, 2.533], [3.872, 10.236, 4.816], [6.604, 7.908, 9.544], [6.345, 0.083, 9.829], [2.588, 3.848, 1.901], [6.632, 5.89, 7.928], [9.042, 10.302, 3.267], [4.327, 7.778, 9.909], [6.135, 5.088, 0.042], [0.125, 4.986, 1.595], [0.689, 3.976, 5.38], [1.383, 9.294, 0.783], [0.556, 7.137, 6.415], [8.239, 7.535, 6.379], [3.943, 5.621, 8.997], [8.46, 1.019, 0.043], [1.584, 4.85, 9.977], [9.694, 7.448, 4.302], [4.505, 2.93, 8.737], [1.912, 1.002, 7.092], [2.004, 3.496, 7.843], [5.387, 9.203, 7.457], [3.006, 8.283, 6.312], [8.218, 9.089, 1.073], [8.629, 5.251, 3.73], [5.554, 1.407, 6.857], [4.063, 5.095, 4.181], [2.797, 5.496, 6.474], [9.982, 2.256, 6.902], [1.454, 5.615, 3.48], [9.839, 5.238, 8.227], [1.135, 1.354, 4.508]], "Si": [[6.7, 5.087, 6.537], [5.205, 6.26, 3.964], [1.837, 5.226, 1.851], [6.25, 10.334, 6.761], [5.769, 2.751, 7.699], [3.333, 8.695, 4.776], [5.16, 1.68, 2.471], [1.397, 3.352, 9.363], [7.554, 0.924, 9.017], [0.495, 8.315, 5.149], [3.053, 6.761, 9.965], [7.04, 5.43, 1.396]]}}, "run_times": ["melt and quench on the learned potential PET-MAD-S 1.6, 6 runs (97 to 104 atoms): 3,228 to 9,277 s each on 4 vCPUs (AMD EPYC, Intel Xeon).", "r²SCAN+rVV10 relaxation in VASP, 6 runs (97 to 104 atoms): 184 to 327 s each on 16 vCPUs (AMD EPYC, Intel Xeon).", "r²SCAN response to a field in VASP, 4 runs (97 to 104 atoms): 368 to 654 s each on 16 vCPUs (AMD EPYC, Intel Xeon).", "r²SCAN+rVV10 force constants in VASP, 4 runs (97 to 104 atoms): 437 to 658 s each on 16 vCPUs (AMD EPYC, Intel Xeon).", "r²SCAN+rVV10 elastic constants in VASP, 6 runs (97 to 104 atoms): 466 to 852 s each on 16 vCPUs (AMD EPYC, Intel Xeon).", "HSE06 levels in VASP, 4 runs (97 to 104 atoms): 67 to 130 s each on 16 vCPUs (AMD EPYC, Intel Xeon).", "r²SCAN optical spectrum in VASP, 4 runs (97 to 104 atoms): 344 to 701 s each on 16 vCPUs (AMD EPYC)."]}